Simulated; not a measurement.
{"formula": "Ga3O3(AsO4)", "space_group": "R3m", "property": "Pockels effect", "method": {"name": "r²SCAN perturbation theory for χ⁽²⁾, the Raman tensors, the Born charges and the vibrations at Γ, in a clamped cell at 0 K and at low optical frequency", "program": "The DFT code, with our own scripts for combining those by Veithen, Gonze and Ghosez's formula", "known_error": "In our tests on ten bulk crystals with gaps over 1.5 eV in r²SCAN, a main entry was typically 16% from the measured one and 0.6 to 1.3 times it, but three or four times off against films of AlN and GaN, and other entries were rougher."}, "notes": ["r is in Voigt's notation, with x along a and z along c. Symmetry gives the entries that aren't listed, and all change sign in the inverted crystal.", "Each largest value is over all polarisations of the light and directions of the field. The field's sense, which isn't given, is the one that makes r positive, and its parts' signs follow that.", "A field E changes the refractive index n by −n³rE/2.", "The remaining notes are on the crystal's structure and ground state.", "The gap in r²SCAN is typically 20 to 30% too narrow, by our tests."], "values": {"largest_r_pm_per_V": 2.2, "largest_n3r_pm_per_V": 14.2, "largest_n3r_over_the_permittivity_along_the_field_pm_per_V": 1.54, "of_the_largest_r": {"light_polarised": "at θ = 72° from z and φ = −30° from x", "field": "at θ = 55° from z and φ = −30° from x", "electrons_part_pm_per_V": 0.17, "ions_part_pm_per_V": 2.03, "clamped_permittivity_along_the_field": 9.59, "vibrations_that_give_most": [{"frequency_cm-1": 222, "part_pm_per_V": 0.59, "kinetic_energy": "85% on O and 12% on Ga"}, {"frequency_cm-1": 129, "part_pm_per_V": 0.44, "kinetic_energy": "43% on O, 31% on Ga and 25% on As"}, {"frequency_cm-1": 357, "part_pm_per_V": 0.35, "kinetic_energy": "61% on Ga, 24% on O and 15% on As"}]}, "of_the_largest_n3r_over_the_permittivity": {"light_polarised": "at θ = 75° from z and φ = −30° from x", "field": "at θ = 38° from z and φ = −30° from x", "refractive_index": 1.863, "r_pm_per_V": 2.1, "electrons_part_pm_per_V": 0.16, "ions_part_pm_per_V": 1.94, "clamped_permittivity_along_the_field": 8.82, "vibrations_that_give_most": [{"frequency_cm-1": 357, "part_pm_per_V": 0.49, "kinetic_energy": "61% on Ga, 24% on O and 15% on As"}, {"frequency_cm-1": 222, "part_pm_per_V": 0.47, "kinetic_energy": "85% on O and 12% on Ga"}]}, "r_pm_per_V": {"r22": 1.48, "r13": 1.35, "r51": 0.78, "r33": 0.41}, "electrons_parts_pm_per_V": {"r22": 0.06, "r13": 0.13, "r51": 0.14, "r33": -0.23}, "ions_parts_pm_per_V": {"r22": 1.42, "r13": 1.21, "r51": 0.64, "r33": 0.64}, "refractive_indices_for_light_polarised": {"across c": 1.864, "along c": 1.855}}, "structure": {"cell": {"a": 8.02, "c": 6.842}, "sites": [["Ga", "9b", 0.1281, 0.8719, 0], ["As", "3a", 0, 0, 0.5887], ["O", "3a", 0, 0, 0.8407], ["O", "9b", 0.2064, 0.7936, 0.7751], ["O", "9b", 0.2168, 0.7832, 0.2048]], "relaxed_in": "r²SCAN", "starting_structure": "a calculated one, made by putting other elements into a structure from the Materials Project or the Crystallography Open Database and relaxing it with the learned potential PET-OMat"}, "ground_state": {"method": "r²SCAN", "program": "dft", "energy_above_hull_meV_per_atom": 16, "magnetic_order": "none"}, "notes_on_the_results": {"notes": ["The electrons' response keeps r²SCAN's own gap, which is about 3.4 eV on its k-mesh, though a mesh can miss the band edges. The cell is clamped, as above its acoustic resonances, so the part that a piezoelectric strain adds is left out.", "The product n³r is largest for about the same light and field as r."]}, "run_times": {"this_property": ["r²SCAN DFPT Raman tensors and χ⁽²⁾ with their ground state (11 atoms, 3×3×3 k-mesh, 5×5×5 k-mesh for the density and further k-points of its own for the field's response): 3.1 min on 16 vCPUs (Intel Xeon).", "r²SCAN DFPT Γ-point phonons, permittivity and Born charges with their ground state (11 atoms, 100 k-points, further k-points of its own for the field's response): 37 s on 4 vCPUs (Intel Xeon 6975P-C).", "Together these used 52 vCPU-minutes."]}}